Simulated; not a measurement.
{"formula": "BiPd2F11", "space_group": "I4/mcm", "property": "spin–orbit splittings at the band edges", "method": {"name": "r²SCAN with spin–orbit coupling", "program": "dft", "known_error": "In our tests on 11 semiconductors with no atom heavier than tellurium, r²SCAN's split-off energies were typically 5% under the measured ones (in Carrier and Wei, arXiv:cond-mat/0403409), while its gaps are usually too narrow, and its spin splittings have had only one test against measurement (Sakano et al., arXiv:1205.3005)."}, "notes": ["The bands, and so the gap, were made self-consistent with spin–orbit coupling, with no atom moved.", "The crystal has an inversion, which with time reversal keeps every level twofold, so no band's spins are split.", "Coordinates of k are in the reciprocal axes of the conventional cell.", "The remaining notes are on the crystal's structure and ground state.", "In our tests on compounds of Rh, Ir, Pd, Pt or Au with oxygen or a halogen, the gap in r²SCAN was typically 30 to 50% narrower than HSE06's, which may itself be too wide."], "values": {"r²SCAN_gap_without_the_coupling_eV": 1.2, "r²SCAN_gap_with_the_coupling_eV": 1.14, "valence_top_at": "zone-boundary point k = (0, 0, 1)", "conduction_bottom_at": "zone-boundary point k = (0.5, 0.5, 0)", "valence_spin_splitting_meV": 0, "valence_spin_splitting_coefficient_α_eV_Å": 0, "conduction_spin_splitting_meV": 0, "conduction_spin_splitting_coefficient_α_eV_Å": 0}, "structure": {"cell": {"a": 8.758, "c": 10.312}, "sites": [["Bi", "4a", 0, 0, 0.25], ["Pd", "8h", 0.1639, 0.6639, 0], ["F", "4d", 0, 0.5, 0], ["F", "8h", 0.312, 0.812, 0], ["F", "32m", 0.0596, 0.2218, 0.367]], "relaxed_in": "r²SCAN", "starting_structure": "a calculated one from the Alexandria database"}, "ground_state": {"method": "r²SCAN", "program": "dft", "energy_above_hull_meV_per_atom": 10, "magnetic_order": "none"}, "notes_on_the_results": {"notes": ["Without the coupling, neither edge is a threefold level that lies clear of the other bands, so no split-off energy is given."]}, "run_times": {"this_property": ["r²SCAN+SOC single point with band energies (28 atoms, 3×3×3 k-mesh, with a search for the band edges over many further k-points): 18 s on 16 vCPUs (AMD EPYC)."]}}